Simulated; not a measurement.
{"formula": "Sr3Mg2Au3In", "space_group": "Amm2", "property": "orbital make-up of the electronic states", "method": {"name": "r²SCAN, with Löwdin's projections of the states", "program": "our DFT code", "known_error": "In our tests on 61 crystals, our DFT code and VASP agreed within 0.05 eV on a centre and 1 point on a share nine times in ten, but another choice of orbitals often changes a share by 10 to 60% of itself, and typically moves a centre by 0.1 eV, or by 0.3 for an early metal's d and 0.7 for a metal's p."}, "notes": ["Our DFT code projects the states on free atoms' orbitals, made orthogonal by Löwdin's method, and our own script averages over energy, so counts and shares are approximate.", "A shell's centre is the mean energy of the middle 80% of its filled states, over all its element's atoms, and its marks are the means around their 10% and 90% points. Its count includes its share of the bonds, so a formally empty shell has one too.", "Energies are from the Fermi level, and states are counted down to −12 eV, or −17 for In 5s and In 5p. A shell may have gaps between its marks, so its centre is a mean and needn't be a level. Weight in a distant band can pull a mark far out, and the centre too.", "Densities of states are of both spins, and are converged to about 5%, except beside narrow peaks and in dips. Those at the Fermi level are averaged over about 0.1 eV, so beside a steep edge they take in its tail.", "The rest of the states lies in shells that aren't named, such as most elements' outer s, or in no orbital, as between the atoms. Most metals' empty p shells aren't projected on, so their neighbours' counts and shares take in part of that weight.", "The empty d shell of Sr is projected on for the shares, and not for the counts.", "The d shell of Sr is wide enough to take in part of the neighbours' states, so its weight at the Fermi level can be too high.", "These states are calculated without spin–orbit coupling, which would split Au 5d and In 5p."], "values": {"filled_shells": {"Au 5d": {"electrons_per_atom": 9.8, "centre_eV": -4.78, "lower_mark_eV": -5.2, "upper_mark_eV": -4.5}, "In 5s": {"electrons_per_atom": 1.7, "centre_eV": -5.25, "lower_mark_eV": -7.4, "upper_mark_eV": -2.1}, "In 5p": {"electrons_per_atom": 3.0, "centre_eV": -1.93, "lower_mark_eV": -5.3, "upper_mark_eV": -0.2}}, "states_at_the_fermi_level_per_eV_per_atom": 0.56, "mean_states_per_eV_per_atom_in_ranges_from_the_fermi_level": {"−1.5 to 0 eV": 0.4, "−0.3 to 0 eV": 0.58, "0 to 0.3 eV": 0.58, "0 to 1.5 eV": 0.5}, "shares_at_the_fermi_level_percent": {"Sr 4d": 42, "In 5p": 19, "Au 5d": 3, "In 5s": 1, "the rest": 35}, "states_at_the_fermi_level_per_eV_per_atom_of_its_element": {"Sr 4d": 0.71, "Au 5d": 0.056, "In 5s": 0.045, "In 5p": 0.98}}, "structure": {"cell": {"a": 4.349, "b": 13.709, "c": 7.975}, "sites": [["Sr", "2a", 0, 0, 0], ["Sr", "4d", 0, 0.2019, 0.3654], ["Mg", "4e", 0.5, 0.1179, 0.6935], ["Au", "2a", 0, 0, 0.5923], ["Au", "4e", 0.5, 0.1726, 0.0681], ["In", "2b", 0.5, 0, 0.3426]], "relaxed_in": "r²SCAN", "starting_structure": "a calculated one, made by putting other elements into a structure from the Materials Project or the Crystallography Open Database and relaxing it with the learned potential PET-OMat"}, "ground_state": {"method": "r²SCAN", "program": "our DFT code", "energy_above_hull_meV_per_atom": 21, "magnetic_order": "none"}, "notes_on_the_results": {"notes": ["Within 1.5 eV of the Fermi level the density of states, per eV and atom and averaged over about 0.1 eV, is highest (0.71) at +0.40 eV. It stays above half of that from −0.88 to +1.08 eV. Within 1.5 eV of the Fermi level it is lowest (0.24) at +1.40 eV."]}, "run_times": {"this_property": ["Our DFT code, r²SCAN single point with density of states, 2 runs (9 atoms, 200 k-points, 1,500-point k-mesh for the density of states): 48 to 58 s each on 16 vCPUs (AMD EPYC).", "Of these, the runs added for the analysis of the shells (methods run: r²SCAN) used 13 vCPU-minutes.", "Of these, the runs added for the analysis of the Fermi level (methods run: r²SCAN) used 15 vCPU-minutes.", "A calculation may also rest on runs that weren't added for it."]}}